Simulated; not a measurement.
{"formula": "Ca2Al2Hf2O9", "space_group": "Pbcn", "property": "point defect", "of": {"defect": "Hf on Ca's site"}, "method": {"name": "HSE06 supercell at one k-point, with the atoms held where r²SCAN left them after a search in PBEsol, and corrected for its size", "program": "VASP 6.6.1, with our DFT code for the band gap and the permittivities, and pydefect 0.10.1 for the correction"}, "notes": ["Charges from +2 to −2 were calculated, in a supercell of 120 atoms whose images lie 10.6 Å apart. There, at one mean-value k-point, away from Γ, VASP relaxed 20 defect structures with PBEsol, and then, with r²SCAN, the best at each charge that the defect held. A relaxation stops, often at its first step in the second functional, once it is predicted to gain under 4 meV more in the first or 8 meV in the second, and that gain is counted. One that runs out of steps may have up to 50 meV left. The size correction (after Kumagai and Oba) uses a static permittivity of 10.1 to 13.8 by axis.", "Only the nearest neighbours are listed, so longer bonds may be left out.", "The remaining notes are on the crystal's structure and ground state.", "The gap in r²SCAN is typically 20 to 30% too narrow, by our tests."], "caution": "Some of these results are doubtful; see the notes after them.", "values": {"host_band_gap_eV": 6.84, "stable_charges": [2, 1, 0, -1, -2], "transition_levels": [{"charges": "+2/+1", "above_valence_band_eV": 5.37, "below_conduction_band_eV": 1.47}, {"charges": "+1/0", "above_valence_band_eV": 5.66, "below_conduction_band_eV": 1.19}, {"charges": "0/-1", "above_valence_band_eV": 5.75, "below_conduction_band_eV": 1.1}, {"charges": "-1/-2", "above_valence_band_eV": 6.65, "below_conduction_band_eV": 0.2}]}, "structure": {"cell": {"a": 9.074, "b": 5.53, "c": 14.904}, "sites": [["Ca", "8d", 0.0643, 0.1392, 0.1442], ["Al", "8d", 0.1586, 0.3073, 0.528], ["Hf", "8d", 0.1537, 0.3587, 0.8326], ["O", "4c", 0, 0.4816, 0.25], ["O", "8d", 0.0125, 0.2318, 0.9266], ["O", "8d", 0.1636, 0.3108, 0.4095], ["O", "8d", 0.1645, 0.0309, 0.7724], ["O", "8d", 0.2279, 0.4227, 0.0723]], "relaxed_in": "r²SCAN", "starting_structure": "a guess, made by putting other elements into another crystal's structure, and relaxing or resizing it with learned potentials"}, "ground_state": {"method": "r²SCAN", "program": "our DFT code", "energy_above_hull_meV_per_atom": 0, "magnetic_order": "none"}, "notes_on_the_results": {"notes": ["VASP then ran HSE06 on five of the defect's structures and on the perfect cell, with the atoms held. Those are the states that were stable in r²SCAN or might become so, with any other spin that lay lowest in PBEsol but that neither of the two could hold, and the hybrid hasn't tested any other charge. The valence-band top is the perfect cell's highest level, moved by r²SCAN's step from its k-point to the true top, and the gap of 6.8 eV is HSE06's by our DFT code. These values leave out spin–orbit coupling, which hardly changes the ground state's gap.", "As the Fermi level rises through the gap, the defect's charge goes from +2 to +1, then 0, then −1, then −2. (+2/+1) lies 5.37 eV above the valence-band top and 1.47 eV below the conduction-band bottom. (+1/0) lies 5.66 eV above the valence-band top and 1.19 eV below the conduction-band bottom. (0/−1) lies 5.75 eV above the valence-band top and 1.10 eV below the conduction-band bottom. (−1/−2) lies 6.65 eV above the valence-band top and 0.20 eV below the conduction-band bottom.", "Counting from the valence-band top, the study from r²SCAN's energies, in the same gap, has (+2/+1) at 5.33 eV; (+1/0) at 5.62 eV; (0/−1) at 5.73 eV; (−1/−2) at 6.58 eV.", "At a charge of +2, it has 7 O at 2.06 to 2.29 Å, where Ca had 7 O at 2.32 to 2.60 Å. At a charge of +1, with one unpaired electron and 79% of the atoms' spin on one Hf, it has 7 O at 2.17 to 2.44 Å, where Ca had 7 O at 2.32 to 2.60 Å. At a charge of 0, it has 7 O at 2.03 to 2.35 Å, where Ca had 7 O at 2.32 to 2.60 Å. At a charge of −1, with one unpaired electron and 88% of the atoms' spin on two Hf, it has 5 O at 2.06 to 2.36 Å, where Ca had 7 O at 2.32 to 2.60 Å (of which 2 O are now 2.80 to 3.06 Å away), and lies 0.6 Å off the site. At a charge of −2, it has 5 O at 2.08 to 2.45 Å, where Ca had 7 O at 2.32 to 2.60 Å (of which 2 O are now 2.95 to 3.21 Å away), and lies 0.7 Å off the site.", "Where Hf has a partly filled d or f shell, its levels are less sure, since its structures and spins come from semilocal functionals, and a hybrid too can misplace such a shell. That near the conduction-band bottom, and at so high a charge, (−1/−2) may not lie in the gap at all, given the error of the correction for the cell's size.", "The charge 0 is stable by only 0.04 eV, which is within this method's error, so it may not be stable at all. In the study in r²SCAN, the last electron at a charge of −2 is bound hardly more deeply, if at all, than one that traps itself in the perfect crystal, which gains 0.68 eV with its self-interaction avoided. So it may belong or pass to the host, and that charge may not be stable. HSE06 often makes so wide a gap too narrow, by a few tenths of an eV or, in the widest, by over 2 eV, so levels may lie further from one edge or both than is given, and one just inside the true gap may be missed."], "on_the_method": {"known_error": "This sort of defect wasn't checked systematically, but donors' levels deeper than 0.1 eV were 0.3 eV from measured ones on average, and anion vacancies' 0.5 eV."}}, "run_times": {"this_property": ["Our DFT code, HSE06 single point with band energies (60 atoms, 8 k-points, bands at 2 k-points): 2.5 min on 32 vCPUs (AMD EPYC).", "Our DFT code, r²SCAN single point with band energies (60 atoms, 30 k-points, bands at 4 k-points): 24 s on 16 vCPUs (Intel Xeon).", "Our DFT code, r²SCAN DFPT Γ-point phonons, permittivity and Born charges with their ground state (60 atoms, 12 k-points, further k-points of its own for the field's response): 6.5 min on 16 vCPUs (Intel Xeon).", "pydefect, finite-size charge corrections, 22 runs: 2 to 3 s each on 4 vCPUs, summing to 57 s.", "Its runs, timed or not, include those on the perfect crystal, and the semilocal search for the defect's structures."]}}